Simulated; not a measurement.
{"formula": "YRuB", "space_group": "P-6m2", "property": "Mössbauer parameters", "of": {"nucleus": "99Ru"}, "method": {"name": "r²SCAN", "program": "dft", "known_error": "In our tests its isomer shifts missed 11 measured ones by 0.06 mm/s on average, of a range of 1.9."}, "notes": ["The parameters are for atoms at rest. Velocities are for the γ ray of 89.4 keV. The coupling is eQVzz, for the excited level's tabulated quadrupole moment Q of +231 mb (Stone, IAEA, INDC(NDS)-0833, 2021).", "The isomer shift is against Ru metal, from the density at the nucleus by a straight line that is fitted to the measured shifts of 11 sites. Four of those are complex ions, which we calculated in salts of our own choice. We haven't compared this nucleus's calculated couplings with measured ones."], "caution": "Some of these results are doubtful; see the notes after them.", "values": {"sites": {"Ru": {"isomer_shift_mm_per_s": 0.23, "quadrupole_coupling_mm_per_s": -0.1, "Vzz_1e21_V_per_m2": -1.26, "asymmetry": 0, "Vzz_axis": "along c"}}}, "structure": {"cell": {"a": 3.633, "c": 4.256}, "sites": [["Y", "1a", 0, 0, 0], ["Ru", "1d", "1/3", "2/3", 0.5], ["B", "1f", "2/3", "1/3", 0.5]], "relaxed_in": "r²SCAN", "starting_structure": "a calculated one from the Alexandria database"}, "ground_state": {"method": "r²SCAN", "program": "dft", "energy_above_hull_meV_per_atom": 65, "magnetic_order": "none"}, "notes_on_the_results": {"notes": ["At Ru, a coarser mesh of k-points changes the quadrupole coupling by 0.01 mm/s.", "By Löwdin's projections, Ru's d orbitals hold 7.40 electrons, and dxy + dx²−y² − (dxz + dyz)/2 − dz² is −0.38, with z along the axis of Vzz. These counts move charge from anions to cations, so they compare only between sites with like neighbours, and to about 0.03 electron. A positive imbalance makes Vzz more positive, but uneven p orbitals, which aren't counted, often outweigh it."]}, "run_times": {"this_property": ["r²SCAN single point with electric field gradients (3 atoms, 24,986 k-points): 13 s on 16 vCPUs (Intel Xeon).", "r²SCAN single point with electric field gradients (3 atoms, 10,051 k-points): 25 s on 4 vCPUs (Intel Xeon).", "r²SCAN single point (3 atoms, 5,184 k-points): 22 s on 4 vCPUs (Intel Xeon).", "Together these used 6.6 vCPU-minutes."]}}